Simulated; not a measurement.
{"formula": "Mg2TiSiN4", "space_group": "Pmn2_1", "property": "lattice thermal conductivity", "of": {"temperature_K": 300}, "method": {"name": "the phonons' Boltzmann equation with three-phonon, four-phonon and isotope scattering, and wave-like tunnelling between branches, on forces from r²SCAN", "program": "The DFT code, phono3py 4.13 and FourPhonon 1.3, with our own scripts for the force constants", "known_error": "In our test of r²SCAN near 300 K on 44 crystals that are bonded in three dimensions, it lay typically 13% above single crystals' measured values and 50% above polycrystals', and one in ten was off by a factor of 2."}, "notes": ["The conductivity is a mean over directions, for the perfect lattice as it is at 0 K, whether or not that survives to this temperature.", "The force constants were fitted to the forces in 86 randomly displaced supercells, with Born charges found by perturbation theory with r²SCAN.", "The strongest bonds set the cubic forces' share, which says little of a loosely held atom.", "The carriers' medians are weighted by the heat that each mode carries, and that of the free path needn't be the product of the other two. These medians follow whichever modes still carry the heat, so more scattering can raise them.", "Branches are counted from the lowest at each wavevector.", "The phonons' mesh has 441 wavevectors, and a listed mode's share of the heat is that of all its equivalent wavevectors together. The modes nearest Γ also stand for the longer waves that the mesh misses, so their shares, and those of the lowest frequencies, depend on the mesh.", "Tunnelling between branches is in the conductivity, and is left out of the shares of the heat and of the medians.", "The grains' walls are taken to scatter every phonon. The values by axis within one grain include tunnelling.", "The crystal is taken as perfectly ordered, and any mixing of its elements on one kind of site, as in a solid solution, would usually lower the conductivity, and greatly if their masses differ widely.", "An element's sites are numbered in the order in which the structure lists them.", "Wavevectors q are in the reciprocal axes of the conventional cell.", "The remaining notes are on the crystal's structure and ground state.", "The gap in r²SCAN is typically 20 to 30% too narrow, by our tests."], "structure": {"cell": {"a": 6.384, "b": 5.692, "c": 5.049}, "sites": [["Mg", "4b", 0.2486, 0.1701, 0], ["Ti", "2a", 0, 0.3459, 0.4935], ["Si", "2a", 0, 0.6657, 0.9881], ["N", "2a", 0, 0.3798, 0.1181], ["N", "2a", 0, 0.6489, 0.6422], ["N", "4b", 0.2336, 0.8111, 0.0807]], "relaxed_in": "r²SCAN", "starting_structure": "a calculated one from the Alexandria database"}, "values": {"conductivity_W_per_m_K": 50, "conductivity_by_axis_W_per_m_K": {"a": 54, "b": 43, "c": 55}, "isotopically_pure_conductivity_W_per_m_K": 53, "conductivity_in_100_nm_grains_W_per_m_K": 22, "conductivity_by_axis_within_one_100_nm_grain_W_per_m_K": {"a": 24, "b": 17, "c": 25}, "frequency_below_which_heat_is_carried_in_100_nm_grains_cm-1": {"50%": 157, "90%": 325}, "percent_of_heat_by_the_lowest_three_branches_in_100_nm_grains": 56, "lattice_thermal_diffusivity_mm2_per_s": 21, "isochoric_heat_capacity_MJ_per_m3_K": 2.37, "heat_carriers": {"median_free_path_nm": 150, "median_speed_km_per_s": 4.8, "median_lifetime_ps": 30, "percent_of_heat_capacity_that_carries_half_the_heat": 1.3}, "frequency_below_which_heat_is_carried_cm-1": {"50%": 106, "90%": 255}, "percent_of_heat_by_frequency_cm-1": {"0 to 50": 10, "50 to 100": 37, "100 to 150": 24, "150 to 200": 12, "200 to 250": 7, "250 to 300": 4, "300 to 350": 3, "over 350": 3}, "percent_of_heat_by_branch": {"1": 27, "2": 30, "3": 21, "4": 3, "5": 3, "6": 2, "7 to 48": 15}, "modes_that_carry_the_most_heat": [{"branch": 2, "at": "q = (1/7, 1/7, 1/9)", "equivalent_wavevectors": 8, "frequency_cm-1": 69, "speed_km_per_s": 5.2, "lifetime_ps": 76, "percent_of_heat": 2.4}, {"branch": 3, "at": "q = (1/7, 0, 1/9)", "equivalent_wavevectors": 4, "frequency_cm-1": 95, "speed_km_per_s": 9.1, "lifetime_ps": 43, "percent_of_heat": 2.2}, {"branch": 3, "at": "q = (1/7, 0, 0)", "equivalent_wavevectors": 2, "frequency_cm-1": 70, "speed_km_per_s": 9.3, "lifetime_ps": 70, "percent_of_heat": 2.2}, {"branch": 3, "at": "q = (1/7, 1/7, 1/9)", "equivalent_wavevectors": 8, "frequency_cm-1": 120, "speed_km_per_s": 8.5, "lifetime_ps": 25, "percent_of_heat": 2.1}, {"branch": 2, "at": "q = (0, 1/7, 0)", "equivalent_wavevectors": 2, "frequency_cm-1": 44, "speed_km_per_s": 5.3, "lifetime_ps": 170, "percent_of_heat": 2.0}, {"branch": 3, "at": "q = (0, 1/7, 0)", "equivalent_wavevectors": 2, "frequency_cm-1": 78, "speed_km_per_s": 9.1, "lifetime_ps": 58, "percent_of_heat": 2.0}, {"branch": 1, "at": "q = (0, 0, 1/9)", "equivalent_wavevectors": 2, "frequency_cm-1": 38, "speed_km_per_s": 5.2, "lifetime_ps": 210, "percent_of_heat": 2.0}, {"branch": 1, "at": "q = (1/7, 1/7, 0)", "equivalent_wavevectors": 4, "frequency_cm-1": 57, "speed_km_per_s": 5.1, "lifetime_ps": 110, "percent_of_heat": 1.9}], "heat_capacity_weighted_anharmonic_linewidth_percent_of_frequency": 0.46, "cubic_forces_at_classical_thermal_displacements_percent_of_harmonic": 14, "four_phonon_percent_of_heat_carrying_phonons_scattering": 2, "tunnelling_percent_of_conductivity": 1}, "ground_state": {"method": "r²SCAN", "program": "dft", "energy_above_hull_meV_per_atom": 94, "magnetic_order": "none"}, "notes_on_the_results": {"notes": ["The conductivity would be 2% higher without four-phonon scattering, and 1% lower in the relaxation-time approximation.", "Our own correction for the longest sound waves, which phono3py's mesh samples poorly, gives 14% of the conductivity.", "By the fitted force constants, the lowest optical mode at Γ is 185 cm⁻¹, moving the atoms mostly along a, with 34% of its kinetic energy on Ti, 28% on N (19% on N3), 25% on Mg and 13% on Si; and the lowest mode of the waves that double the cell, at q = (0, 1/2, 0), is 88 cm⁻¹, moving the atoms mostly along a, with 31% of its kinetic energy on N (16% on N3), 30% on Ti, 23% on Mg and 16% on Si. A mode can be low because its atoms are heavy, so these shares needn't show which atom is held most loosely.", "A separate calculation of its harmonic spectrum, by frozen waves, found no imaginary mode at its own wavevectors."]}, "run_times": {"this_property": ["Drawing of randomly displaced supercells: 2 s on 4 vCPUs (Intel Xeon).", "r²SCAN single point, 24 runs: from 11 s (48 atoms, 6 k-points) to 30 s (48 atoms, 2×2×2 k-mesh) on 4 vCPUs, summing to 7.9 min.", "r²SCAN single point, 66 runs: from 4 s (64 atoms, 2×2×2 k-mesh) to 36 s (80 atoms, 9 k-points) on 16 vCPUs, summing to 12 min.", "r²SCAN DFPT permittivity and Born charges with their ground state (16 atoms, 48 k-points, further k-points of its own for the field's response): 7 s on 16 vCPUs (AMD EPYC).", "phono3py and FourPhonon, phonon Boltzmann transport with three-phonon scattering and randomly sampled four-phonon processes, after a fit of force constants to given forces (16 atoms, 441 three-phonon q-points): 3.2 min on 16 vCPUs (AMD EPYC).", "Together these used 4.6 vCPU-hours."]}}